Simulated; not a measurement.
{"formula": "Hf3Sn2S8", "space_group": "C2/m", "property": "surface energy and band edges", "of": {"face": "(3 1 -1)", "termination": "S, with S at 0.18 Å and Hf at 0.55 Å beneath it as cut"}, "method": {"name": "r²SCAN on a slab, with HSE06 for the band edges that are marked so", "program": "dft", "known_error": "In our tests on ten faces, ionisation energies were on average 0.4 eV off in HSE06 and 0.8 in r²SCAN, and up to 1.1 and 1.7 too low (MgO), and seven faces' affinities 0.3 and 0.4 eV off on average, and up to 0.9 and 1.2; the surface energy is untested."}, "notes": ["Layers, chains or molecules can stay where the learned potential left them, with forces under the limit, so the outer atoms' moves are unsure.", "The cut breaks 4.6 Hf–S (2.53 to 2.60 Å) and 2.3 Sn–S (2.72 Å) bonds per nm², besides 2.3 Sn–S (3.23 Å) contacts, for the two new faces together.", "The slab is bare and stoichiometric. A learned potential (PET-OMat) chose its cut and starting positions, from which r²SCAN relaxed it, with its middle held. A reconstruction may have been missed.", "The values leave out spin–orbit coupling."], "values": {"surface_energy_J_per_m2": 0.38, "ionisation_energy_eV": 5.6, "electron_affinity_eV": 4.72, "ionisation_energy_hse06_eV": 5.81, "electron_affinity_hse06_eV": 4.53, "gap_at_face_eV": 0.88, "tensile_surface_stress_averaged_over_directions_N_per_m": 0.4, "outer_atoms_move_out_from_slab_middle_A": {"S": -0.1}}, "structure": {"cell": {"a": 14.277, "b": 7.403, "c": 6.442, "beta": 108.07}, "sites": [["Hf", "2a", 0, 0, 0], ["Hf", "4h", 0, 0.2565, 0.5], ["Sn", "4i", 0.2902, 0, 0.8552], ["S", "4i", 0.1021, 0, 0.3994], ["S", "4i", 0.3886, 0, 0.5552], ["S", "8j", 0.1069, 0.2353, 0.8976]], "relaxed_in": "r²SCAN", "starting_structure": "a calculated one from the Alexandria database", "slab": {"atoms": 65, "thickness_A": 18.7, "surface_cell": {"a": 8.81, "b": 9.81, "gamma": 89.9}}}, "ground_state": {"method": "r²SCAN", "program": "dft", "energy_above_hull_meV_per_atom": 64, "magnetic_order": "none"}, "notes_on_the_results": {"notes": ["The remaining notes are on the crystal's structure and ground state.", "At its size, the gap in r²SCAN is typically 20 to 40% too narrow, by our tests, and can be under half the real one."]}, "run_times": {"this_property": ["The learned potential PET-OMat, first guess at the structure, which DFT may not use (13 atoms): 9 s on 4 vCPUs (AMD EPYC).", "The learned potential PET-OMat, screening and relaxations of candidate slabs, 3 runs (at most 128 atoms): from 70 s (1 face) to 6.5 min (15 faces) on 16 vCPUs (AMD EPYC), summing to 9.5 min.", "r²SCAN relaxation in a fixed cell, 7 runs (cell with vacuum): from 29 s (26 atoms, 12 k-points, 8 steps) to 1.9 min (39 atoms, 8 k-points, 9 steps) on 16 vCPUs, summing to 6.5 min.", "r²SCAN single point, 8 runs (cell with vacuum): from 13 s (26 atoms, 20 k-points) to 87 s (65 atoms, 12 k-points) on 16 vCPUs, summing to 3.8 min.", "r²SCAN single point, 5 runs: from 27 s (13 atoms, 135 k-points) to 52 s (13 atoms, 108 k-points) on 4 vCPUs (Intel Xeon), summing to 2.8 min.", "r²SCAN single point with band energies, 3 runs (cell with vacuum): from 30 s (39 atoms, 20 k-points, bands at 16 k-points) to 62 s (65 atoms, 12 k-points, bands at 17 k-points) on 16 vCPUs, summing to 2.2 min.", "r²SCAN single point with band energies, 2 runs (13 atoms, bands at 1 k-point): 8 s (48 k-points) and 21 s (60 k-points) on 4 vCPUs.", "HSE06 single point with band energies (13 atoms, 48 k-points, bands at 1 k-point): 16 s on 16 vCPUs (AMD EPYC).", "HSE06 single point, 3 runs (cell with vacuum): from 45 s (26 atoms, 9 k-points) to 2.0 min (39 atoms, 4 k-points) on 16 vCPUs, summing to 4.2 min.", "Together these used 7.3 vCPU-hours.", "These runs were for 4 cuts of its faces together."]}}